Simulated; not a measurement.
{"formula": "HoAl3(BO3)4", "space_group": "R32", "property": "doping limits", "method": {"name": "r²SCAN supercells of the charged native defects, at one k-point, corrected for their size, and set against HSE06's band edges", "program": "VASP 6.6.1, with our DFT code for the band edges and the permittivity, and pydefect 0.10.1 for the correction", "known_error": "Where two crystals' limits differed by 0.75 eV or more, the one with the lower value had reached the higher measured carrier density in 26 of 26 p-type pairs, mostly against three oxides, and 36 of 47 n-type ones, and in wide gaps the limits can be too hopeful by 0.7 eV or more."}, "notes": ["A limit is the Fermi level at which the first of these native defects costs nothing, and says nothing of whether a dopant dissolves or is shallow.", "The remaining notes are on the crystal's structure and ground state.", "Ho is calculated as trivalent, with its 4f electrons held in the core, so their moment and levels are left out. Its PAW file is pslibrary's, regenerated with an added f projector that was set by agreement with VASP.", "The gap in r²SCAN is usually too narrow, but the 4f levels that are left out, above all Pr's and Tb's, can really lie inside a wide gap, and make the real one narrower still."], "caution": "Some of these results are doubtful; see the notes after them.", "values": {"host_band_gap_eV": 7.53, "p_type_limit_above_valence_band_eV": 1.18, "n_type_limit_below_conduction_band_eV": 1.93, "growth_for_these_limits": "the best for each doping", "are_only_lower_bounds": true}, "structure": {"cell": {"a": 9.276, "c": 7.208}, "sites": [["Ho", "3a", 0, 0, 0], ["Al", "9d", 0.5556, 0, 0], ["B", "3b", 0, 0, 0.5], ["B", "9e", 0.4433, 0, 0.5], ["O", "9e", 0.5916, 0, 0.5], ["O", "9e", 0.8512, 0, 0.5], ["O", "18f", 0.033, 0.2164, 0.1872]], "relaxed_in": "r²SCAN", "starting_structure": "a measured one from the Crystallography Open Database"}, "ground_state": {"method": "r²SCAN", "program": "our DFT code", "energy_above_hull_meV_per_atom": 0, "magnetic_order_without_4f_moments": "none"}, "notes_on_the_results": {"notes": ["The limits are from vacancies of Ho, Al, B and O; the vacancy of a whole BO₃ ion; interstitial Ho, Al, B and O; the antisites O on Ho, O on Al, O on B, Ho on O, Al on O and B on O. Net charges are in brackets, with any spin. With its electrons paired, each is taken at its usual charges, or, if it has none, at growing charges of both signs, up to one that is too great for it, and beyond 4 only as far as its ions' full charges lead. Unpaired electrons are tried where one of those states has a level for them. A listed state needn't be the defect's stable one anywhere in the gap, and at a high charge may include carriers that the host traps beside it. No molecular ion was calculated as an interstitial. The supercell has 120 atoms, and its images lie 11.0 Å apart. There, at one mean-value k-point, away from Γ, VASP relaxed 180 defect structures with PBEsol, and then, with r²SCAN, each defect's best at each charge that it held. A relaxation stops, often at its first step in the second functional, once it is predicted to gain under 4 meV more in the first or 8 meV in the second, and that gain is counted. One that runs out of steps may have up to 50 meV left. The size correction (after Kumagai and Oba) uses a static permittivity of 9.7 to 11.0 by axis.", "Aligned by the mean electrostatic potential, HSE06's valence-band top lies 0.92 eV below r²SCAN's, and its conduction-band bottom 0.28 eV above r²SCAN's, whose gap is 6.32 eV with the supercell's settings. The 4f electrons of Ho are held in the core, so any band edge, level or trapping that they would bring is left out. The chemical potentials are bounded by the crystal's competing phases, calculated in our DFT code with r²SCAN at 0 K, and by O₂ at 1000 K and 1 bar, with free energies from CODATA and the NIST-JANAF tables. Any lower form of its own formula is ignored.", "p-type limit: 1.18 eV, counted from the valence-band top into the gap. With the Fermi level there, the O vacancy (2+) costs nothing. This is in the growth that favours p-type doping most, with chemical potentials, counted from the elements at 0 K, of −9.32 eV for Ho, −6.79 eV for Al, −4.73 eV for B and −1.10 eV for O, in equilibrium with O₂ gas at 1000 K and 1 bar, solid HoB₃O₆ from the Materials Project and solid Al₄B₆O₁₅ from the Materials Project.", "In that growth, with the Fermi level at the valence-band top, the formation energies, in the order in which the donors would pin it, are −2.35 eV for the O vacancy (2+), −3.11 eV for the BO₃ vacancy (3+), −1.96 eV for interstitial B (3+), −1.65 eV for interstitial Al (3+), −1.77 eV for B on O (5+), −1.26 eV for Al on O (5+), −0.47 eV for Ho on O (5+), 1.77 eV for Al on O (4+, spin 1/2), 1.89 eV for B on O (4+, spin 1/2), 2.92 eV for Ho on O (4+, spin 1/2), 2.27 eV for B on O (3+), 2.36 eV for interstitial Ho (3+), 1.84 eV for the BO₃ vacancy (2+, spin 1/2), 3.97 eV for Al on O (3+), 2.77 eV for interstitial B (2+, spin 1/2), 3.33 eV for interstitial Al (2+, spin 1/2), 7.16 eV for Ho on O (3+), 2.55 eV for the O vacancy (+, spin 1/2), 5.57 eV for B on O (2+, spin 1/2), 7.07 eV for interstitial Ho (2+, spin 1/2), 7.08 eV for O on Ho (2+, spin 1/2), 7.91 eV for O on Al (2+, spin 1/2), 8.35 eV for Al on O (2+, spin 1/2), 4.81 eV for O on B (+), 11.70 eV for Ho on O (2+, spin 1/2), 6.32 eV for O on Ho (+), 7.60 eV for O on Al (+, spin 1), 9.10 eV for B on O (+), 12.38 eV for Al on O (+) and 16.29 eV for Ho on O (+). Where a defect costs more at a greater charge, by these energies it never takes that charge with the Fermi level in the gap. For a lower form of Al on O (3+) there is only a rough estimate from PBEsol, by which it would pin the Fermi level later. Around the O vacancy (2+), one O atom nearby moves 1.4 Å, to lie between two empty sites, and then has 2 B at 1.43 Å.", "n-type limit: 1.93 eV, counted from the conduction-band bottom into the gap. With the Fermi level there, the Ho vacancy (3−) costs nothing. This is in the growth that favours n-type doping most, with chemical potentials, counted from the elements at 0 K, of −3.95 eV for Ho, −1.80 eV for Al, −0.16 eV for B and −4.32 eV for O, in equilibrium with solid HoBO₃ from the Materials Project, solid B₆O from the Materials Project and solid Al₅O₆(BO₃) from the Materials Project.", "In that growth, with the Fermi level at the conduction-band bottom, the formation energies, in the order in which the acceptors would pin it, are −5.78 eV for the Ho vacancy (3−), −3.69 eV for the Al vacancy (3−), −3.18 eV for the B vacancy (3−), −5.12 eV for O on B (5−), −1.84 eV for interstitial O (2−), −4.39 eV for O on Ho (5−), −2.26 eV for interstitial O (3−, spin 1/2), −3.40 eV for O on Al (5−), −1.74 eV for O on Ho (4−, spin 1/2), −1.44 eV for O on B (4−, spin 1/2), −0.56 eV for the Ho vacancy (2−, spin 1/2), −0.74 eV for O on Al (4−, spin 1/2), −0.01 eV for B on O (3−), 0.45 eV for B on O (2−, spin 1/2), 0.71 eV for O on Ho (3−), 0.60 eV for the B vacancy (2−, spin 1/2), 1.56 eV for O on B (3−), 1.17 eV for the Al vacancy (2−, spin 1/2), 2.56 eV for O on Al (3−), 6.64 eV for Al on O (3−), 5.06 eV for O on Ho (2−, spin 1/2), 10.42 eV for Ho on O (4−, spin 1/2), 2.64 eV for B on O (−), 5.56 eV for O on B (2−, spin 1/2), 3.10 eV for interstitial O (−, spin 1/2), 10.03 eV for Ho on O (3−), 7.09 eV for O on Al (2−, spin 1/2), 7.42 eV for Al on O (2−, spin 1/2), 10.29 eV for Ho on O (2−, spin 1/2), 7.94 eV for Al on O (−), 10.11 eV for O on B (−), 10.38 eV for O on Ho (−), 11.54 eV for O on Al (−) and 12.79 eV for Ho on O (−). Where a defect costs more at a greater charge, by these energies it never takes that charge with the Fermi level in the gap. Around the Ho vacancy (3−), its 6 nearest O (at first 2.31 Å away) move about 0.15 Å outwards.", "HSE06 often falls short in a gap this wide. DD-RSH-CAM, a hybrid whose exact exchange follows the crystal's screening in r²SCAN, puts the band edges 9.7 eV apart, by our DFT code and without spin–orbit coupling. In oxides that is often 0.5 eV or more too wide. With its edges in place of HSE06's, the same defects would give a p-type limit of 2.68 eV and an n-type limit of 2.62 eV. That can't be trusted across so large a difference, but the limits from HSE06 are probably too hopeful.", "O on Ho (3+), O on Al (3+), O on B (3+) and O on B (2+) are left out, since each doesn't hold that charge here, and takes electrons from the valence band or from distant atoms. Al on O (4−) is left out, since it doesn't hold that charge here, and gives electrons to the conduction band or to distant atoms. Whether a defect holds a charge was tested only in PBEsol or r²SCAN, so a state that is left out might be held with the Fermi level between r²SCAN's band edge and HSE06's. One of the runs for each of O on Ho (+), O on B (3+), B on O (5+), O on Al (5−) and O on B (5−) gave no usable energy, so a cheaper form may have been missed. A hole or an electron in a wide orbital that is made of a band's own states is taken to move with that band's edge from r²SCAN to HSE06. The formation energies above include that change, which is 1.84 eV for O on Ho (2+, spin 1/2) and 0.92 eV for O on Al (2+, spin 1/2)."]}, "run_times": {"this_property": ["Our DFT code, r²SCAN single point (20 atoms, 4×4×4 k-mesh): 17 s on 4 vCPUs (Intel Xeon).", "Our DFT code, HSE06 single point with band energies (20 atoms, 28 k-points, bands at 4 k-points): 47 s on 16 vCPUs (Intel Xeon).", "Our DFT code, r²SCAN single point with band energies (20 atoms, 100 k-points, bands at 4 k-points): 16 s on 4 vCPUs (Intel Xeon).", "Our DFT code, r²SCAN DFPT Γ-point phonons, permittivity and Born charges with their ground state (20 atoms, 4×4×4 k-mesh): 4.5 min on 16 vCPUs (AMD EPYC).", "pydefect, finite-size charge corrections, 239 runs: 1 to 4 s each on 4 vCPUs, summing to 9.4 min.", "Our DFT code, r²SCAN DFPT permittivity and Born charges with their ground state (20 atoms, 4×4×4 k-mesh): 79 s on 16 vCPUs (Intel Xeon).", "Our DFT code, RPA@r²SCAN dielectric matrix at one q-point with its ground state (20 atoms, 4 k-points, 747 empty bands, 150 eV screening cutoff): 30 s on 16 vCPUs (Intel Xeon).", "Our DFT code, DD-RSH-CAM single point (20 atoms, 28 k-points): 35 s on 16 vCPUs (Intel Xeon).", "Our DFT code, DD-RSH-CAM's screened stand-in single point with band energies (20 atoms, 28 k-points, bands at 4 k-points): 86 s on 16 vCPUs (Intel Xeon).", "Its runs, timed or not, include those on the perfect crystal, and any on an element, but not those behind its hull of competing phases."]}}